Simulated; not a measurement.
{"molecule": "AsH2(NHMe)", "what": "The cross section and rate for the ionisation of (methylamino)arsine by electrons, with its polarisability, in the gas", "formula": "CH6AsN", "ligands": {"NHMe": "methylamido"}, "about": "Each species is calculated as one molecule in vacuum, in its lowest form found. Molecules are chosen to fill series, and some have never been made.", "series": ["The ions of MH2(NHMe), in the gas", "The ions of As(NHMe)X2, in the gas", "The ions of AsH2X, in the gas", "The ions of AsH₃₋ₙ(NHMe)ₙ, in the gas"], "method": {"structure": "The lowest form found of the neutral, a singlet, from starts that the learned potential OrbMol-v2 proposed. It was relaxed in ωB97X-D3(BJ), in PySCF.", "cross_section": "The binary-encounter-Bethe (BEB) model of Kim and Rudd (Phys. Rev. A 50, 3954), a formula with no fitted constant, on the binding and kinetic energies of Hartree–Fock orbitals from PySCF 2.15.1. Those are in def2-TZVP. The level with the largest share (91%) of the orbital that ωB97X-D3(BJ)'s ion lacks is moved to ωB97M-V's vertical ionisation energy, as is any that lies above that, and the others keep Hartree–Fock's energies, which are often too deep. The rates depend strongly on those levels, so they're rougher than the peak. It's the total over all the ions that a collision gives, but leaves out excitation followed by autoionisation. Orbitals of like energies are listed together. Atoms beyond Ne have that basis uncontracted, and SBKJC core potentials, after Huo and Kim (Chem. Phys. Lett. 319, 576). Ionisation from those cores is left out.", "on_G₀W₀'s_levels": "The same sum, on ωB97X-D3(BJ)'s orbitals in that basis, with their binding energies from PySCF's G₀W₀ (density-fitted, by analytic continuation), and with no level moved. Each estimates a band of the photoelectron spectrum, without spin–orbit coupling, though beyond about 20 eV a real band often breaks up into satellites. Levels that DFT puts deeper than 40 eV only keep DFT's energies, and are marked so. A level's make-up is Löwdin's, in the free atoms' orbitals.", "dipole_and_polarisability": "ωB97M-V without its VV10 term, in PySCF, with all electrons in x2c-TZVPPall and diffuse functions. The polarisability is the electronic part alone, from the dipole in small static fields."}, "checks_against_measurements": ["On 13 measured peak cross sections of main-group molecules (etchants, CO2 and halides of Si, Ga, Ge and Sn), BEB on Hartree–Fock's levels is off by a mean of 1.54 Å² (20.6%), and it misses the limits that were set beforehand (20% in values, 50% in their differences, and 85% of those with the right sign). Its mean signed error is -9.8%, and its largest is 3.71 Å². Its differences between related molecules are 38% off, and 10 of the 11 that are clearly not zero have the right sign. On those 13, BEB on G₀W₀'s levels is off by 22.7%, and misses the limits too. On 7 more (alcohols, oxides of nitrogen and C2H2), which are too few to judge, the two are off by 12.5% and 20.6%, or 16.1% and 19.5% with a rough value for SiMe4.", "The rates, and the cross sections away from the peak, aren't checked.", "On 240 measured photoelectron bands up to 20 eV, of 50 small closed-shell molecules with no metal (matched in order), G₀W₀ is off by a mean of 0.24 eV (1.6%) and at most 1.0 eV, which passes the limit of 3% that was set beforehand. On 58 measured first bands of closed shells, many with heavy atoms, G₀W₀ is off by a mean of 0.15 eV (1.3%) and at most 0.5 eV, which passes the limit of 3% that was set beforehand. Radicals' aren't checked.", "On 16 measured polarisabilities (of hydrides, halides, three metallocenes and OsO4), ωB97M-V is off by a mean of 0.31 Å³ (3.6%), which passes the limit of 6% that was set beforehand, as do its trends. It had no case like this one, so this counts as unchecked."], "vertical_ionisation_energy_eV": {"ωB97M-V": 9.12, "PBE0-D3(BJ)": 9.0, "r²SCAN-D4": 8.92, "B2GP-PLYP-D3(BJ)": 9.14, "CCSD(T)": 9.21}, "Hartree–Fock_orbitals_[binding_eV,kinetic_eV,electrons]": [[10.0, 18.2, 2], [10.3, 38.5, 2, "moved to the ionisation energy"], [13.2, 21.2, 2], [13.7, 27.1, 2], [15.5, 32.2, 2], [16.1, 26.2, 2], [17.3, 31.8, 2], [21.9, 18.9, 2], [24.7, 34.0, 2], [31.9, 45.5, 2], [306.1, 436.0, 2], [423.1, 601.9, 2]], "BEB_cross_section_Å²": {"10 eV": 0.13, "12 eV": 0.795, "15 eV": 1.92, "20 eV": 4.14, "30 eV": 7.24, "50 eV": 9.59, "70 eV": 9.94, "100 eV": 9.49, "200 eV": 7.32, "500 eV": 4.2, "1000 eV": 2.52}, "its_peak": {"eV": 68, "Å²": 9.95}, "BEB_rate_coefficient_for_Maxwellian_electrons_m³_per_s": {"kT = 2 eV": {"value": 3.7e-16, "with_the_methods'_highest_and_lowest_ionisation_energies": [3.6e-16, 4e-16]}, "kT = 3 eV": {"value": 2.7e-15, "with_the_methods'_highest_and_lowest_ionisation_energies": [2.6e-15, 2.8e-15]}, "kT = 5 eV": {"value": 1.6e-14, "with_the_methods'_highest_and_lowest_ionisation_energies": [1.5e-14, 1.6e-14]}, "kT = 10 eV": {"value": 7.5e-14, "with_the_methods'_highest_and_lowest_ionisation_energies": [7.4e-14, 7.6e-14]}}, "on_G₀W₀'s_levels": {"G₀W₀_levels_[binding_eV,kinetic_eV,electrons,make-up]": [[9.4, 40.8, 2, "72% N 2p"], [9.9, 18.4, 2, "65% As 4p"], [12.7, 23.0, 2, "44% H 1s, 31% As 4p"], [13.1, 25.6, 2, "40% H 1s, 22% As 4p"], [14.6, 32.4, 2, "32% C 2p, 31% N 2p"], [15.1, 26.3, 2, "47% C 2p, 29% H 1s"], [16.1, 32.7, 2, "36% N 2p, 30% C 2p"], [20.0, 22.4, 2, "35% As 4s, 31% H 1s"], [22.0, 32.1, 2, "30% C 2s, 29% H 1s"], [27.5, 45.7, 2, "49% N 2s"], [280.1, 435.5, 2, "99% C 1s", "DFT's"], [391.9, 601.4, 2, "100% N 1s", "DFT's"]], "BEB_cross_section_Å²": {"10 eV": 0.0916, "12 eV": 0.731, "15 eV": 1.97, "20 eV": 4.41, "30 eV": 7.78, "50 eV": 10.2, "70 eV": 10.6, "100 eV": 10.1, "200 eV": 7.74, "500 eV": 4.42, "1000 eV": 2.65}, "its_peak": {"eV": 67, "Å²": 10.6}, "BEB_rate_coefficient_for_Maxwellian_electrons_m³_per_s": {"kT = 2 eV": 3.6e-16, "kT = 3 eV": 2.7e-15, "kT = 5 eV": 1.6e-14, "kT = 10 eV": 8e-14}, "agreement": "Its first level, at 9.38 eV, is 3% above ωB97M-V's vertical ionisation energy. Its peak is 6% above that on Hartree–Fock's levels, and its rate at kT = 3 eV is 1% above theirs."}, "in_ωB97M-V": {"dipole_moment_D": 1.03, "mean_polarisability_Å³": 8.28}, "atoms_in_ωB97X-D3(BJ)_Å": "As 0.000 0.000 0.000; H 0.332 0.095 1.480; H 1.446 0.335 -0.386; C 0.074 2.829 0.228; N -0.745 1.678 -0.121; H -0.510 3.748 0.124; H 0.985 2.922 -0.380; H 0.380 2.745 1.274; H -1.209 1.794 -1.011", "run_times": ["ωB97X-D3(BJ) relaxations of a neutral species, with its vibrations, and its single points in four functionals and with spin–orbit coupling, and its ions at that structure, its Hartree–Fock orbitals and its dipole in small fields, in PySCF (9 atoms): 313 s on 4 vCPUs (AMD EPYC).", "ωB97X-D3(BJ) single points of a neutral and its cation, with the neutral's Hartree–Fock orbitals and G0W0 levels, in PySCF (9 atoms): 37 s on 4 vCPUs (AMD EPYC)."]}